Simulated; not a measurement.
{"formula": "Cu3Zn", "space_group": "Pm-3m", "property": "optical response and colour of a metal", "method": {"name": "r²SCAN", "program": "dft", "known_error": "In our tests on 21 metals, its reflectance near 633 nm missed the measured one by 4 percentage points in the median, but by 19 to 28 in copper, TiN and AuAl₂, and in an earlier test by 38 in VN."}, "notes": ["The spectrum is that of independent particles, without local fields or spin–orbit coupling. The free electrons' damping isn't calculated, but taken as 0.1 eV. The transitions between bands are smeared by 0.1 eV, and their lifetimes, which would smooth peaks and dips, are left out.", "A reflectance is a flat surface's at normal incidence, and the colour is that of its mirror reflection in daylight. They and ε are means over polarisations. The film is free-standing and has that mean ε, and the sunlight is AM1.5G. The sphere is far smaller than the wavelength, and a value for a range is a mean over photon energy. The dip is the lowest clear local minimum from 390 to 750 nm, and its place is only rough.", "r²SCAN puts the filled d bands of Cu too high, so any transitions from them begin too low, in a true metal by some tenths of an eV.", "The lowest plasmon is taken as the first energy at which ε₁ rises through zero with an ε₂ under 2, or under 5 if that zero is sharp. The strongest peak of energy loss can lie far higher. Over 8 eV ε₁ often grazes zero, so the plasmon can be many eV wide, and another zero could have counted. Its energy hasn't been tested against measurement."], "structure": {"cell": {"a": 3.625}, "sites": [["Cu", "3c", 0, 0.5, 0.5], ["Zn", "1a", 0, 0, 0]], "relaxed_in": "r²SCAN", "starting_structure": "a calculated one from the Alexandria database"}, "values": {"unscreened_plasma_energy_of_free_electrons_eV": 8.99, "lowest_plasmon_eV": 10.53, "interband_onset_eV": null, "reflectance_percent": {"450 nm": 50, "550 nm": 72, "633 nm": 87, "650 nm": 89}, "permittivity_at_633_nm": {"ε1": -14, "ε2": 4.0}, "dip_in_reflectance": {"wavelength_nm": 420, "reflectance_percent": 43}, "interband_ε2": {"0.5 eV": 33, "0.75 eV": 9.1, "1 eV": 4.4, "1.25 eV": 2.7, "1.5 eV": 2.1, "2 eV": 3.3, "3 eV": 7.3, "5 eV": 6.2}, "plasmonic_quality_−ε1/ε2_at_633_nm": 3.4, "colour_CIELAB": {"L*": 89, "a*": 1, "b*": 20, "C*": 20}, "sunlight_absorbed_by_an_opaque_piece_percent": 17, "daylight_through_a_10_nm_film_percent": 48, "absorption_of_a_small_sphere_in_water_um2_per_um3": {"400 to 700 nm": 29, "700 to 1350 nm": 0.7}, "mean_interband_ε2_from_800_to_2500_nm": 7.2}, "ground_state": {"method": "r²SCAN", "program": "dft", "energy_above_hull_meV_per_atom": 0, "magnetic_order": "none"}, "notes_on_the_results": {"notes": ["With the transitions between bands, the lowest plasmon lies at 10.53 eV, where the mean ε₁ rises through zero and ε₂, with the free electrons' part, is 1.7.", "Up to 8 eV, the mean ε₂ of the transitions between bands has a local peak of 8.5 at 3.4 eV. It is already over 1 at 0.3 eV, the lowest energy that is looked at, so no onset is given. A clear window, in which it stays under 1 just above the plasmon, is looked for only where the plasmon lies under 5 eV.", "Between 0.5 and 5 eV, a small sphere of it in water absorbs with its most prominent peak at 2.74 eV, where its cross-section for each volume is 49 μm² per μm³ and ε is −3.6 + 6.1i. By 5 eV that cross-section has risen further, to 85. The sphere's plasmon needs ε₁ near −3.5 and a small ε₂."]}, "run_times": {"this_property": ["r²SCAN single point with independent-particle optics (4 atoms, 1,372 k-points, 17 empty bands, k·p interpolation between the k-points): 83 s on 4 vCPUs (AMD EPYC)."]}}